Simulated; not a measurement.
{"formula": "Hf4MnIn3", "space_group": "P4/mmm", "property": "magnetic moments under pressure", "method": {"name": "r²SCAN, from cells of slightly less and more volume with the shape and atoms relaxed, at 0 K", "program": "dft", "known_error": "In our tests of r²SCAN on three strongly magnetic metals, the net moment's fall with pressure was within 12% of the measured one in two of them, but three times too small in YFe₂, and in 29 crystals whose d ln m/d ln V was 1 or more, another meta-GGA found no magnetic order in half, and typically differed by a factor of two in the rest."}, "notes": ["The values leave out spin–orbit coupling.", "The remaining notes are on the crystal's structure and ground state.", "r²SCAN can give a metal moments that are too large, or that the real one lacks, and can choose the wrong order."], "caution": "The crystal's structure or ground state is in some doubt; see the notes after the results.", "values": {"log_moment_slope_with_log_volume": 1.25, "hydrostatic_bulk_modulus_GPa": 103}, "structure": {"cell": {"a": 3.086, "c": 17.331}, "sites": [["Hf", "2g", 0, 0, 0.1088], ["Hf", "2g", 0, 0, 0.3721], ["Mn", "1c", 0.5, 0.5, 0], ["In", "1d", 0.5, 0.5, 0.5], ["In", "2h", 0.5, 0.5, 0.2426]], "relaxed_in": "r²SCAN", "starting_structure": "a calculated one from the Alexandria database"}, "ground_state": {"method": "r²SCAN", "program": "dft", "energy_above_hull_meV_per_atom": 32, "magnetic_order": "ferromagnetic", "kind_of_order_is_decided_in_this_method": false}, "notes_on_the_results": {"notes": ["With 2% less and more volume (steps of 0.02 in ln V), and the shape and atoms relaxed, in the same magnetic order, the pressure changes by +2.14 and −1.99 GPa, which is a bulk modulus of 103 GPa. Each 1% of volume changes a by 0.30% and c by 0.40%.", "The integral of the spin density's size, which is 0.64 μB per atom, changes by −2.67% when squeezed and by +2.32% when stretched, so d ln m/d ln V is 1.25. The net moment changes by +0.019 and −0.012 μB per formula unit.", "The remaining notes are on the crystal's structure and ground state.", "The magnetic order is undecided, since the lowest states are too close to rank with confidence."]}, "run_times": {"this_property": ["r²SCAN relaxation in a fixed cell, 7 runs (8 atoms, 484 k-points, spin-polarised): from 17 s to 51 s (both of those: 2 steps) on 16 vCPUs, summing to 3.1 min."]}}